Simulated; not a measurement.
{"property": "core-level binding energies and their shifts (XPS)", "surface": "bare wurtzite ZnO(10-10)", "species": "HCl (hydrogen chloride), after a reaction on the surface. It is split into Cl (bonded to the surface's Zn) and H (bonded to the surface's O). Within the adsorbate 1 Cl–H bond opened.", "structure_from": "r²SCAN+rVV10 in our DFT code relaxed it, after a search with a learned potential. That search was for the whole adsorbate and met this product on the way, so other products may lie lower, and the barrier to it wasn't calculated. In that functional it lies at -2.22 eV from the clean slab and the free adsorbate.", "series": ["Core levels of the products of the adsorption of the hydrides of Si, P, S and Cl on bare wurtzite ZnO(10-10), changing the element", "Core levels of the products of the adsorption of the hydrogen halides on bare wurtzite ZnO(10-10), changing the halogen", "Core levels of the products of the adsorption of chlorinating gases on bare wurtzite ZnO(10-10), changing the gas", "Core levels of the products of the adsorption of HCl on the bare nonpolar faces of hexagonal semiconductors, changing the compound", "Core levels of the products of the adsorption of HCl on bare oxides, changing the oxide", "Core levels of the products of the adsorption of HCl on wurtzite ZnO(10-10), changing how the surface is ended"], "slab": "The slab was cut from the bulk crystal, with 4 bilayers, of which the lowest 2 are held. Its back is bare and relaxed. Here its cell has 64 Zn, 64 O, Cl and H in all, on 1.34 nm², which makes 0.75 of the added species per nm².", "definition": "A binding energy is the energy that takes one electron out of that atom's core shell, with the other electrons relaxed and the nuclei held, as in the main line of an X-ray photoelectron spectrum (XPS). It counts from the clean face's vacuum level, with the substrate's own lines held where they are on the clean face, as spectra are aligned in practice. A measured spectrum counts from the sample's Fermi level, and so lies several eV lower, so it's the distances between the lines here, the substrate's included, that compare with one. A shift is this line less the other, so that a positive one is a higher binding energy. Its initial-state part is the change in the depth of the shell's Kohn–Sham level without a hole, and its final-state part is the rest, which is negative where the hole is better screened. Satellites, multiplets and vibrations are left out.", "method": "Plane-wave PAW DFT in VASP 6.6.1, in r²SCAN, HSE06 and PBEsol, all on that one structure, with a cutoff of 450 eV, real-space projectors, Gaussian smearing of 0.05 eV, the Γ point, and the Coulomb kernel cut off across the vacuum. The PAW files are Zn, O, Cl_GW and H. Each energy is the difference of two self-consistent total energies, with and without the hole (ΔSCF). The hole is spherical and has no spin, and the rest of the core is frozen. The runs have no spin. The electron leaves the slab. Our own classical correction turns the thin slab, with a hole in every cell, into a thick solid with one hole. It treats the hole as a charge in a layered dielectric (after Komsa and Pasquarello, Phys. Rev. Lett. 110, 095505, 2013), whose permittivity is the slab's own answer to a field in r²SCAN. With a hole the bands' fillings are held, with few or no empty bands, so VASP's warnings of too few bands and of their order are expected. The energy is minimised until a step gains under 3 meV, or for at most 16 steps (twice, if those still gain over 30), in PBEsol from the ground state's orbitals, and then in each other functional from the last one's. That aims at the state which grows out of the ground state, though where the hole pulls an empty level down, electrons can drift into it. Charges are Bader's, from critic2, and count the hole's own. They're only a rough guide to a shift, since a hole makes its atom's basin swell, and the border between two atoms of one element moves easily. So a species' gain of Bader electrons overstates what the hole draws from the slab, most of all where its atom is bonded to the surface. A bond here is a distance within about 0.4 Å of the sum of two covalent radii.", "scale": "The calculation gives only differences, so each functional is made to match one measured line of each element, which no shift depends on: Cl 2p3/2 at 207.39 eV in HCl gas (as given by Beach, 1985); Zn 2p3/2 at 1021.8 eV from the Fermi level in zinc (as given by the X-Ray Data Booklet), with HSE06 made to match r²SCAN on ZnMe2 gas instead; O 1s at 539.9 eV in H2O gas (as given by Ozaki et al., 2016). ", "known_errors": "Our lab check was on OH, water and small molecules on oxides, half of them on TiO₂. r²SCAN missed 14 measured shifts between two lines of one element in one sample by 0.30 eV on average, or 11% of their mean size (HSE06 by 0.31 eV and PBEsol by 0.29 eV), and by 1.1 at most, and had the right sign in 14 of the 14 of 0.2 eV or more. It missed 4 distances between lines of unlike elements by 0.34 eV on average, or 0.16% (HSE06 by 0.26 eV and PBEsol by 0.53 eV), and by 0.5 at most. That met our own marks. It had no case like this one, with such a species on this sort of substrate, so these values' errors may be larger. The scale of Zn is set in a metallic crystal, and carries over to other materials less well. On such scales r²SCAN's binding energies of gases were off from measurements by -0.1 to +0.1 eV for Sn, -1.2 to -0.3 eV for Ti, -1.1 to -0.3 eV for Cr, +0.3 to +0.4 eV for Fe and +0.2 to +0.9 eV for Co (at most 0.3%), and no other element was tested. A distance between such a line and another element's has that error too, and shifts between like compounds should be surer. On the molecules by which we chose the PAW files, r²SCAN's shifts differed on average from those of all-electron PySCF, whose whole core relaxes, by 0.09 eV for Cl (3%; 7 molecules; 0.03 eV in the final-state part alone), 0.14 eV for Zn (6%; 3 molecules; 0.29 eV in the final-state part alone) and 0.03 eV for O (2%; 8 molecules; 0.05 eV in the final-state part alone). In tests on a few insulators and semiconductors, a line moved by 0.03 eV on average and 0.16 at most with the holes twice as far apart, at the same coverage (21 holes, in PBEsol); by 0.03 eV on average and 0.10 at most with a thicker slab (9 holes, in PBEsol); by 0.01 eV on average and 0.08 at most with a finer k-mesh (15 holes, in PBEsol); by 0.03 eV on average and 0.13 at most with a cutoff of 600 eV and exact projectors (9 holes, in r²SCAN). Between our thin slabs of one compound, the distance of the substrate's own lines from each other varies by up to about 0.4 eV (0.7 in SrTiO₃). No shift of a surface species from a free molecule was checked against measurements, and such a one also has the error of the face's vacuum level. The lines are for this coverage, and include the field of the species in the other cells. In three PBEsol tests outside metals, a quarter of the coverage moved a line by 0.14 to 0.37 eV, or 14 to 27% of the species' change to the vacuum level. A line also depends on its structure: bonds 0.02 Å shorter moved one molecule's Hf 4f by 0.22 eV.", "substrate": {"about": "Its own lines are of a hole on one atom near the clean slab's middle, which is only 5 Å under its outermost atoms, moved by their initial-state shifts to the mean of that element's atoms there.", "binding_energy_eV": {"Zn 2p3/2": {"r²SCAN": 1026.1, "HSE06": 1026.16, "PBEsol": 1026.03}, "O 1s": {"r²SCAN": 535.47, "HSE06": 535.37, "PBEsol": 535.62}}, "electronic_permittivity_in_the_slab's_middle_in_r²SCAN": 4.6, "change_of_the_vacuum_level_from_the_clean_face's_in_r²SCAN_eV": 0.1}, "lines": [{"line": "Cl 2p3/2", "atom": "Cl1", "which_is": "Cl, bonded to 2 Zn of the surface", "atoms_like_it_with_itself": 1, "bond_lengths_ang": {"surface Zn": [2.29, 2.46]}, "height_over_the_clean_face's_outermost_heavy_atom_ang": 1.8, "binding_energy_eV": {"r²SCAN": 203.76, "HSE06": 203.74, "PBEsol": 203.79}, "shifts": [{"from": "free HCl's Cl bonded to H", "eV": {"r²SCAN": -3.63, "HSE06": -3.65, "PBEsol": -3.6}, "initial-state_part_in_r²SCAN_eV": -0.88, "final-state_part_in_r²SCAN_eV": -2.75}], "in_r²SCAN": {"bader_charge_without_and_with_the_hole_e": [-0.62, 0.06], "species'_gain_of_bader_electrons_with_the_hole": 0.31, "correction_for_the_hole's_images_already_included_eV": 2.59}}, {"line": "Zn 2p3/2", "atom": "Zn2", "which_is": "surface Zn bonded to 3 O, and to Cl of the species", "atoms_like_it_with_itself": 1, "bond_lengths_ang": {"O": [1.89, 1.98, 2.0], "species Cl": [2.46]}, "height_over_the_clean_face's_outermost_heavy_atom_ang": 0.0, "binding_energy_eV": {"r²SCAN": 1026.46, "HSE06": 1026.53, "PBEsol": 1026.37}, "shifts": [{"from": "the substrate's own line", "eV": {"r²SCAN": 0.35, "HSE06": 0.37, "PBEsol": 0.34}, "initial-state_part_in_r²SCAN_eV": 0.19, "final-state_part_in_r²SCAN_eV": 0.16}], "in_r²SCAN": {"bader_charge_without_and_with_the_hole_e": [1.26, 1.82], "correction_for_the_hole's_images_already_included_eV": 2.38}}, {"line": "Zn 2p3/2", "atom": "Zn3", "which_is": "surface Zn bonded to 3 O, and to Cl of the species", "atoms_like_it_with_itself": 1, "bond_lengths_ang": {"O": [1.94, 1.95, 2.08], "species Cl": [2.29]}, "height_over_the_clean_face's_outermost_heavy_atom_ang": 0.0, "binding_energy_eV": {"r²SCAN": 1026.99, "HSE06": 1027.08, "PBEsol": 1026.87}, "shifts": [{"from": "the substrate's own line", "eV": {"r²SCAN": 0.89, "HSE06": 0.91, "PBEsol": 0.84}, "initial-state_part_in_r²SCAN_eV": 0.71, "final-state_part_in_r²SCAN_eV": 0.18}], "in_r²SCAN": {"bader_charge_without_and_with_the_hole_e": [1.26, 1.83], "correction_for_the_hole's_images_already_included_eV": 2.39}}, {"line": "O 1s", "atom": "O4", "which_is": "surface O bonded to H and 3 Zn", "atoms_like_it_with_itself": 1, "bond_lengths_ang": {"H": [0.97], "Zn": [2.01, 2.04, 2.08]}, "height_over_the_clean_face's_outermost_heavy_atom_ang": 0.0, "binding_energy_eV": {"r²SCAN": 537.58, "HSE06": 537.54, "PBEsol": 537.56}, "shifts": [{"from": "the substrate's own line", "eV": {"r²SCAN": 2.12, "HSE06": 2.17, "PBEsol": 1.94}, "initial-state_part_in_r²SCAN_eV": 1.03, "final-state_part_in_r²SCAN_eV": 1.09}], "in_r²SCAN": {"bader_charge_without_and_with_the_hole_e": [-1.28, -0.84], "correction_for_the_hole's_images_already_included_eV": 2.38}}], "agreement_of_the_functionals": {"shifts_whose_sign_they_agree_on": 4, "shifts_whose_sign_they_disagree_on": 0, "their_mean_span": "0.09 eV, or 5% of the shifts' mean size"}, "clean_face's_top_atoms'_binding_energies_in_r²SCAN_eV": ["O bonded to 3 Zn, 0.0 Å deep: 534.74", "Zn bonded to 3 O, 0.3 Å deep: 1026.92", "Zn bonded to 4 O, 0.8 Å deep: 1025.75", "O bonded to 4 Zn, 1.0 Å deep: 535.83"], "structure": {"about": "In Å, with z along the outward normal. The atoms with lines are numbered, and the rest of the species and the slab's nearest atoms follow.", "cell_ang": [[12.903, 0.0, 0.0], [0.0, 10.392, 0.0], [0.0, 0.0, 22.0]], "atoms": ["Cl1 0.00 0.00 0.00", "Zn2 1.60 0.39 -1.82", "Zn3 -1.37 0.16 -1.83", "O4 -1.48 2.23 -1.87", "H -1.40 2.47 -0.94", "O 1.73 2.28 -1.85", "O -3.03 -0.27 -2.72", "O 0.15 -0.32 -2.96", "O 3.26 -0.31 -2.69", "Zn -3.16 2.91 -2.75", "Zn 0.22 2.86 -2.80", "Zn 0.18 -2.25 -2.71", "O -1.47 -2.84 -1.90", "Zn -3.11 -2.25 -2.68", "Zn 3.35 2.85 -2.65", "O -3.08 2.27 -4.61", "O 0.10 -5.57 -2.82", "O -3.07 -5.52 -2.80", "O -4.69 2.30 -1.82", "O 0.12 2.29 -4.67", "Zn 3.31 0.29 -4.62", "Zn -3.06 0.29 -4.66", "Zn 0.14 0.32 -4.77", "Zn 3.33 -2.28 -2.64", "Zn 4.92 0.46 -2.16", "O 1.73 -2.96 -1.87", "Zn -4.71 0.48 -2.16", "Zn -1.46 -4.64 -2.24"]}, "run_times": ["the ground state of a slab in VASP, in PBEsol and then r²SCAN and then HSE06, with its answer to a field (130 atoms): 2,794 s on 16 vCPUs (Intel Xeon).", "a core hole of a slab in VASP, in PBEsol and then r²SCAN and then HSE06, 4 runs (130 atoms): 1,859 to 2,800 s each on 16 vCPUs (AMD EPYC, Intel Xeon)."]}